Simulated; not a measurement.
{"formula": "MgAu2In2", "space_group": "Pmmn", "property": "Mössbauer parameters", "of": {"nucleus": "197Au"}, "method": {"name": "r²SCAN", "program": "dft", "known_error": "Those of linear gold(I) were 11 to 38% too small, and those of square-planar gold(III) up to 1.9 mm/s off, most of all where the measured one is near zero."}, "notes": ["Spin–orbit coupling is left out, which can move the gradients at and beside Au and In. In our tests it moved some heavy elements' by next to nothing, and Bi's in Bi₂Se₃ by over half.", "The line was fitted to shifts from −1.47 to +2.45 mm/s, so one outside that range may be further off."], "caution": "Some of these results are doubtful; see the notes after them.", "values": {"sites": {"Au1": {"isomer_shift_mm_per_s": null, "quadrupole_splitting_mm_per_s": 0.42, "Vzz_1e21_V_per_m2": 3.9, "asymmetry": 0.16, "Vzz_axis": "along b"}, "Au2": {"isomer_shift_mm_per_s": null, "quadrupole_splitting_mm_per_s": -0.52, "Vzz_1e21_V_per_m2": -4.45, "asymmetry": 0.78, "Vzz_axis": "along b"}}}, "structure": {"origin_choice": 2, "cell": {"a": 4.679, "b": 4.693, "c": 9.665}, "sites": [["Mg", "2a", 0.25, 0.25, 0.1713], ["Au", "2b", 0.25, 0.75, 0.0117], ["Au", "2b", 0.25, 0.75, 0.6653], ["In", "2a", 0.25, 0.25, 0.4967], ["In", "2a", 0.25, 0.25, 0.8242]], "relaxed_in": "r²SCAN", "starting_structure": "a calculated one from the Alexandria database"}, "ground_state": {"method": "r²SCAN", "program": "dft", "energy_above_hull_meV_per_atom": 19, "magnetic_order": "none"}, "notes_on_the_results": {"notes": ["The parameters are for atoms at rest. Velocities are for the γ ray of 77.3 keV. The splitting has the sign of eQVzz, for the ground level's tabulated quadrupole moment Q of +547 mb (Stone, IAEA, INDC(NDS)-0833, 2021). A site's number counts its element's sites in the structure's order.", "At Au1 the isomer shift comes out as +3.74 mm/s.", "At Au1, a coarser mesh of k-points changes the quadrupole splitting by 0.03 mm/s.", "At Au2 the isomer shift comes out as +3.98 mm/s.", "By Löwdin's projections in the DFT code, Au1's d orbitals hold 9.74 electrons, and dxy + dx²−y² − (dxz + dyz)/2 − dz² is −0.01, with z along the axis of Vzz; Au2's d orbitals hold 9.65 electrons, and dxy + dx²−y² − (dxz + dyz)/2 − dz² is +0.04, with z along the axis of Vzz. These counts move charge from anions to cations, so they compare only between sites with like neighbours, and to about 0.03 electron. A positive imbalance makes Vzz more positive, but uneven p orbitals, which aren't counted, often outweigh it.", "The isomer shift is against a source in Pt, from the density at the nucleus by a straight line that is fitted to the measured shifts of 12 sites. It misses those by nearly a fifth of their range, so the shift isn't given as a value."]}, "run_times": {"this_property": ["r²SCAN single point with electric field gradients (10 atoms, 1,872 k-points): 90 s on 4 vCPUs (Intel Xeon).", "r²SCAN single point with electric field gradients on a coarser k-mesh as a check (10 atoms, 900 k-points): 27 s on 4 vCPUs (Intel Xeon).", "r²SCAN single point (10 atoms, 432 k-points): 39 s on 4 vCPUs (AMD EPYC).", "Together these used 10 vCPU-minutes."]}}